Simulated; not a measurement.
{"formula": "NaCeMnWO6", "space_group": "R3m", "property": "effective masses", "method": {"name": "r²SCAN+U without spin–orbit coupling or phonons, as the bare bands' conductivity masses, averaged over each edge's carriers at 300 K", "program": "The DFT code and BoltzTraP2 26.3.1", "known_error": "We have no test on magnets or on bands as narrow as its electrons', whose masses depend strongly on the functional and the U, and whose real carriers often hop as small polarons."}, "notes": ["A carrier's mass is the harmonic mean over directions.", "The distance to the next band is the least at one k-point, among the states within 0.1 eV of the edge.", "The masses are averaged over magnetic domains.", "Spin–orbit coupling on its heavy atoms can change the masses markedly.", "The moments are held in their order, which a real crystal may have lost at 300 K. Another order, even of nearly the same energy, can halve or double a heavy mass.", "These masses can depend strongly on the U, and with the same U two codes differed by a quarter in one of our tests. Real carriers in such a crystal may hop as small polarons, which are left out.", "The remaining notes are on the crystal's structure and ground state.", "An order of f orbitals can distort a crystal far more here than it really does.", "In our tests on oxides, the gap in r²SCAN with a U missed measured ones by 0.5 eV on average, and was about as often too wide as too narrow.", "r²SCAN+U can choose the wrong magnetic order, or give one to a crystal that really has none."], "caution": "Some of these results are doubtful; see the notes after them.", "structure": {"cell": {"a": 5.675, "c": 13.9}, "sites": [["Na", "3a", 0, 0, 0], ["Ce", "3a", 0, 0, 0.4932], ["Mn", "3a", 0, 0, 0.7652], ["W", "3a", 0, 0, 0.267], ["O", "9b", 0.1513, 0.8487, 0.3608], ["O", "9b", 0.1711, 0.8289, 0.865]], "relaxed_in": "r²SCAN+U (U = 1 eV on Ce, 1.7 eV on Mn and 3 eV on W)", "starting_structure": "a calculated one from the Alexandria database"}, "values": {"electron_mass_mₑ": 5.8, "electron_masses_by_direction_mₑ": {"in the ab plane": 4.8, "along c": 10}, "electron_density_of_states_mass_mₑ": 7.1, "effective_density_of_conduction_states_at_300_K_per_cm3": 4.8e+20, "distance_to_the_next_conduction_band_of_its_spin_eV": 0.06, "hole_mass_mₑ": 0.96, "hole_masses_by_direction_mₑ": {"in the ab plane": 0.95, "along c": 0.96}, "hole_density_of_states_mass_mₑ": 2.1, "effective_density_of_valence_states_at_300_K_per_cm3": 7.8e+19, "distance_to_the_next_valence_band_of_its_spin_eV": 0.17}, "ground_state": {"method": "r²SCAN+U", "program": "dft", "energy_above_hull_meV_per_atom": 98, "magnetic_order": "antiferromagnetic"}, "notes_on_the_results": {"notes": ["The conduction band may be cerium's 4f, which r²SCAN misplaces.", "The magnetic cell is twice as large as the crystal's primitive cell. That folds the bands, so the next band can be the same one, brought from another wavevector.", "The remaining notes are on the crystal's structure and ground state.", "The crystal's relaxation began in space group F-43m with 10 atoms in the primitive cell, and didn't keep that symmetry.", "In rougher runs, whose k-points may differ, another magnetic order lies only 0.1 meV per Ce or Mn atom above the one that is given, and has a gap in r²SCAN+U that is about 0.4 eV wider."]}, "run_times": {"this_property": ["r²SCAN+U single point with band energies, 6 runs (20 atoms, 200 k-points, spin-polarised): from 2.4 min (bands at 1 k-point) to 6.0 min (bands at 320 k-points) on 16 vCPUs (Intel Xeon), summing to 25 min.", "BoltzTraP2, band interpolation and Boltzmann transport (20 atoms, 14 bands, 566 irreducible k-points): 10 s on 4 vCPUs (Intel Xeon).", "Together these used 6.6 vCPU-hours."]}}